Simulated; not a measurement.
{"formula": "Na2ScPaS4", "space_group": "P2/m", "property": "electric field gradients and quadrupole couplings", "method": {"name": "r²SCAN", "program": "dft", "known_error": "In our tests on 74 crystals, none a known magnet or with a U, 83 quadrupole couplings lay typically 10% from the measured ones, but small ones can be far off, and in four salts with nearly degenerate d orbitals Fe's Mössbauer splittings were mostly 1.6 to 3 times too large."}, "notes": ["The gradients are for atoms at rest. Vzz is the tensor's principal value of largest size. A coupling is the size of eQVzz/h, for the isotope's tabulated quadrupole moment Q (Stone, IAEA, INDC(NDS)-0833, 2021). A site's number counts its element's sites in the structure's order.", "Spin–orbit coupling is left out, which can move the gradients at and beside Pa. In our tests it moved some heavy elements' by next to nothing, and Bi's in Bi₂Se₃ by over half.", "The gradients are those of the magnetic state, whose order, uneven filling of the orbitals or slight distortion can give a site a gradient or an asymmetry that the structure's symmetry forbids. Where it makes a site's atoms differ, the largest is given. An NQR line leaves out the hyperfine field of that order, which would split it.", "The remaining notes are on the crystal's structure and ground state.", "Few compounds of Pa have been made, so a missing competing phase is likelier than usual.", "A partly filled 5f shell has several states in r²SCAN, and a calculation can end in one that is up to 0.1 eV per atom above the lowest, with another gap and another ranking of the magnetic orders.", "r²SCAN puts the filled 5f levels of protactinium too high and the empty ones too low, which can close a gap.", "r²SCAN can give a metal moments that are too large, or that the real one lacks, and can choose the wrong order."], "caution": "Some of these results are doubtful; see the notes after them.", "values": {"sites": {"Na1": {"Vzz_1e21_V_per_m2": -0.29, "asymmetry": 0.91, "Vzz_axis": "at 48° to its shortest bond (to S)", "isotope": "23Na", "quadrupole_coupling_size_MHz": 0.733, "highest_NQR_line_MHz": 0.414}, "Na2": {"Vzz_1e21_V_per_m2": -0.24, "asymmetry": 0.62, "Vzz_axis": "at 62° to its shortest bond (to S)", "isotope": "23Na", "quadrupole_coupling_size_MHz": 0.595, "highest_NQR_line_MHz": 0.316}, "Sc": {"Vzz_1e21_V_per_m2": -0.34, "asymmetry": 0.1, "isotope": "45Sc", "quadrupole_coupling_size_MHz": 1.78, "highest_NQR_line_MHz": 0.382}, "Pa": {"Vzz_1e21_V_per_m2": null}, "S1": {"Vzz_1e21_V_per_m2": -2.4, "asymmetry": 0.21, "isotope": "33S", "quadrupole_coupling_size_MHz": 4.03, "highest_NQR_line_MHz": 2.03}, "S2": {"Vzz_1e21_V_per_m2": 2.8, "asymmetry": 0.12, "isotope": "33S", "quadrupole_coupling_size_MHz": 4.7, "highest_NQR_line_MHz": 2.35}}}, "structure": {"cell": {"a": 6.731, "b": 3.824, "c": 7.054, "beta": 107.92}, "sites": [["Na", "1a", 0, 0, 0], ["Na", "1e", 0.5, 0.5, 0], ["Sc", "1f", 0, 0.5, 0.5], ["Pa", "1g", 0.5, 0, 0.5], ["S", "2m", 0.2308, 0, 0.7217], ["S", "2n", 0.2419, 0.5, 0.2659]], "relaxed_in": "r²SCAN", "starting_structure": "a calculated one from the Alexandria database"}, "ground_state": {"method": "r²SCAN", "program": "dft", "energy_above_hull_meV_per_atom": 46, "magnetic_order": "antiferromagnetic"}, "notes_on_the_results": {"notes": ["In 10²¹ V/m², Vzz comes out as +15.2 (asymmetry 0.26) at Pa. That isn't given as a value, since the f shell may be partly filled, and this calculation can't be relied on for which of its orbitals are filled.", "At Sc, S1 and S2, a coarser mesh of k-points may change the gradient by up to a quarter, or by 0.04 × 10²¹ V/m² where it is small.", "Where the asymmetry is near 1, Vzz's sign and axis say little.", "The remaining notes are on the crystal's structure and ground state.", "The ground state's moments on protactinium are the spins alone, without the orbital moments that spin–orbit coupling brings. The real moments on protactinium, and their order, may be quite different, or they may vanish."]}, "run_times": {"this_property": ["r²SCAN single point with electric field gradients, 2 runs (16 atoms, spin-polarised): 17 s (252 k-points) and 67 s (576 k-points) on 16 vCPUs."]}}